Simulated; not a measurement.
{"formula": "TbTaO4", "space_group": "C2/c", "property": "point defect", "of": {"defect": "interstitial O"}, "method": {"name": "r²SCAN supercell at one k-point, searched from several starting structures in PBEsol, relaxed in VASP, given its energies by single points in our DFT code, corrected for its size, and set against HSE06's band edges", "program": "VASP 6.6.1 for the supercells' structures, with our DFT code for their energies, our DFT code for the band edges and the permittivity, and pydefect 0.10.1 for the correction", "known_error": "This sort of defect wasn't checked systematically, but donors' levels deeper than 0.1 eV were 0.4 eV from measured ones on average, and anion vacancies' 0.6 eV; formation energies were 0.5 eV off for Schottky and Frenkel pairs, nearly all in halides, and a like calculation of neutral oxygen vacancies was 0.8 eV off. All those tests but the oxygen vacancies' had VASP's energies for the supercells, and not our DFT code's. The cells weren't relaxed again in our DFT code, which would usually change the energies only slightly."}, "notes": ["Charges from +2 to −2 were calculated, in a supercell of 60 atoms whose images lie 9.9 Å apart. There, at one mean-value k-point, away from Γ, VASP relaxed 17 defect structures with PBEsol, and then, with r²SCAN, the best at each charge that the defect held. A relaxation stops, often at its first step in the second functional, once it is predicted to gain under 4 meV more in the first or 8 meV in the second, and that gain is counted. One that runs out of steps may have up to 50 meV left. The size correction (after Kumagai and Oba) uses a static permittivity of 13 to 30 by axis.", "A real Tb ion may take a hole itself, and turn tetravalent, so a state or level that has holes on other atoms may not be real.", "The remaining notes are on the crystal's structure and ground state.", "Tb is calculated as trivalent, with its 4f electrons held in the core, so their moment and levels are left out. Its PAW file is pslibrary's, regenerated with an added f projector that was set by agreement with VASP.", "Tb's filled 4f level can really lie above the anions' bands, and narrow the gap greatly.", "The gap in r²SCAN is usually too narrow, unless a real 4f level lies inside it.", "The ground state's values with spin–orbit coupling are our DFT code's without it, plus the changes that VASP finds in r²SCAN, since our DFT code can't add it with our PAW files that hold 4f electrons in the core."], "caution": "Some of these results are doubtful; see the notes after them.", "values": {"host_band_gap_eV": 5.71, "stable_charges": [2, 1, 0, -2], "transition_levels": [{"charges": "+2/+1", "above_valence_band_eV": 0.7, "below_conduction_band_eV": 5.0}, {"charges": "+1/0", "above_valence_band_eV": 0.89, "below_conduction_band_eV": 4.82}, {"charges": "0/-2", "above_valence_band_eV": 2.75, "below_conduction_band_eV": 2.95}], "formation_energy_with_fermi_level_at_valence_band_top_eV": {"+2": 1.0, "+1": 1.7, "0": 2.6, "-2": 8.1}, "formation_energy_with_fermi_level_in_mid_gap_eV": 2.4, "growth_for_these_energies": {"favours_the_defect": "most", "chemical_potentials_from_elements_at_0_K_eV": {"O": -1.1}, "in_equilibrium_with": ["O₂ gas at 1000 K and 1 bar"]}, "opposite_growth": {"chemical_potentials_from_elements_at_0_K_eV": {"O": -4.66}, "in_equilibrium_with": ["elemental Ta", "solid Tb₃TaO₇ from the Materials Project"], "adds_to_formation_energy_eV": 3.56}, "unpaired_electrons": {"+2": 0, "+1": 1, "0": 0, "-2": 0}}, "structure": {"cell": {"a": 7.01, "b": 10.995, "c": 5.07, "beta": 130.61}, "sites": [["Tb", "4e", 0, 0.1313, 0.25], ["Ta", "4e", 0, 0.6017, 0.25], ["O", "8f", 0.1564, 0.2905, 0.6602], ["O", "8f", 0.2421, 0.4686, 0.21]], "relaxed_in": "r²SCAN", "starting_structure": "a calculated one from the Materials Project"}, "ground_state": {"method": "r²SCAN", "program": "our DFT code", "energy_above_hull_meV_per_atom": 0, "magnetic_order_without_4f_moments": "none"}, "notes_on_the_results": {"notes": ["Aligned by the mean electrostatic potential, HSE06's valence-band top lies 0.71 eV below r²SCAN's, and its conduction-band bottom 0.35 eV above r²SCAN's, whose gap is 4.64 eV with the supercell's settings. These values leave out spin–orbit coupling, which narrows the ground state's gap by 0.04 eV. The 4f electrons of Tb are held in the core, so any band edge, level or trapping that they would bring is left out. Unless it is said below, a deep level stays put while those edges move, so its depth changes by that edge's shift.", "The formation energies and levels are from single points in our DFT code with r²SCAN, at the same k-point, on the structures that VASP relaxed: the perfect cell's and the defect's at charges of +2, +1, 0, −1 and −2, and also as the trapped hole distorts it. The elements' energies are our DFT code's too, as the chemical potentials are. The structures, the spins, the orbitals that decide which states count and the relaxation that follows a capture are VASP's. So are r²SCAN's own gap and band edges above. Our DFT code holds the 4f electrons of Tb in the core too, with an f projector that was set by agreement with VASP.", "The level (0/−2) takes more than one electron at once (negative U), and there the charge −1 lies 0.17 eV higher with its hole self-trapped (and its self-interaction taken out).", "At a charge of −2, it has 1 Ta at 2.02 Å, 3 O at 2.24 to 2.41 Å and 3 Tb at 2.31 to 2.48 Å. At a charge of 0, it has 1 O at 1.50 Å. At a charge of +1, with one unpaired electron and 77% of the atoms' spin on three O, it has 1 O at 1.43 Å. At a charge of +2, it has 2 O at 1.46 to 1.51 Å.", "The competing phases have Tb only as trivalent, so a real phase with another valence could raise the defect's least cost. From its element at 0 K, whatever else that would form, it costs 1.10 eV less.", "The following capture's numbers are only for information, and aren't settled, since one of its two states is never stable. At a charge of −1 the defect can capture an electron from the conduction-band bottom, which frees 3.12 eV. The atoms then move, by 3.7 amu^½ Å in mass-weighted distance, and give 1.50 eV to phonons, so the emission peaks at 1.62 eV. Of that relaxation, 0.41 eV is the correction for the cell's size, mostly for the ions' polarisation beyond it. The motion and its forces are only those within the cell. By the forces that set off that motion, the phonons' mean energy is 68 meV, and so the Huang–Rhys factor is 22. That makes the band 0.75 eV wide at half its height in the cold, and 0.81 eV at 300 K. The two states' parabolas cross 0.44 eV up, which is the classical barrier to capture without light. Any error in HSE06's gap passes into these energies. This capture is at the level (−1/−2), 2.58 eV above the valence-band top and 3.12 eV below the conduction-band bottom. That isn't among the levels above, since the state at a charge of −1 misses being stable by 0.17 eV where it comes nearest. In that state the hole traps itself. 59% of its orbital is on one O, with 18% on another O nearby. The first O's bond to Ta, of 2.02 Å, lengthens by 0.05 Å, and its 3 bonds to Tb, of 2.31 to 2.48 Å, change by between −0.05 and +0.31 Å. The O moves 0.26 Å relative to those neighbours.", "With the Fermi level at the valence-band top, the formation energy is 5.52 eV at a charge of −1. By these runs that charge is never stable.", "O₂ is taken as no richer than at 1000 K and 1 bar, and all else is at 0 K. With the Fermi level less than 1.65 eV below the conduction-band bottom its energy is below zero, so it would form until it had pushed the Fermi level back.", "The level (+2/+1) lies inside r²SCAN's own valence band, and would leave the gap if it moved with that edge to HSE06's. The charge +1 is stable by only 0.09 eV, which is within this method's error, so it may not be stable at all. Each charge's spin was chosen at a k-point that splits degenerate levels, and in PBEsol unless another came close there, so a higher one may be the true one. Only its likeliest places were calculated, so a lower one may have been missed. Only the nearest neighbours are listed, so longer bonds may be left out. In such a compound of Ta, HSE06's gap may be too wide as well as too narrow, and the levels' depths err with it. The edges' error also passes into the formation energies of charged states, and of those with a shallow or localised carrier.", "Another form of this crystal is 4 meV per atom lower, so this one may be unstable to a distortion that this supercell can't hold."]}, "run_times": {"this_property": ["Our DFT code, r²SCAN single point (12 atoms, 75 k-points): 6 s on 4 vCPUs (AMD EPYC).", "Our DFT code, HSE06 single point with band energies (12 atoms, 45 k-points, bands at 5 k-points): 50 s on 16 vCPUs (AMD EPYC).", "Our DFT code, r²SCAN single point with band energies (12 atoms, 128 k-points, bands at 4 k-points): 6 s on 4 vCPUs (AMD EPYC).", "Our DFT code, r²SCAN DFPT Γ-point phonons, permittivity and Born charges with their ground state (12 atoms, 75 k-points, 144-point k-mesh for the field's response in a reduced basis, 672-point k-mesh for the sum of the electric susceptibility): 3.7 min on 16 vCPUs (AMD EPYC).", "pydefect, finite-size charge corrections, 26 runs: 1 to 3 s each on 4 vCPUs, summing to 54 s.", "Our DFT code, r²SCAN single point, 7 runs (1 k-point): from 5 s (60 atoms) to 18 s (61 atoms, spin-polarised, charged cell) on 16 vCPUs (Intel Xeon), summing to 85 s.", "Our DFT code, r²SCAN single point with band energies (12 atoms, 128 k-points, bands at 15 k-points): 13 s on 16 vCPUs (Intel Xeon).", "Its runs, timed or not, include those on the perfect crystal, and any on an element, but not those behind its hull of competing phases."]}}